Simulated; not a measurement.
{"formula": "MnAlSi", "space_group": "I4mm", "property": "lattice thermal conductivity", "of": {"temperature_K": 300}, "method": {"name": "the phonons' Boltzmann equation with three-phonon, four-phonon and isotope scattering, and wave-like tunnelling between branches, on forces from r²SCAN", "program": "The DFT code, phono3py 4.13 and FourPhonon 1.3, with our own scripts for the force constants", "known_error": "In our test of r²SCAN near 300 K on 44 crystals that are bonded in three dimensions, it lay typically 13% above single crystals' measured values and 50% above polycrystals', and one in ten was off by a factor of 2."}, "notes": ["The crystal is taken as perfectly ordered, and any mixing of its elements on one kind of site, as in a solid solution, would usually lower the conductivity, and greatly if their masses differ widely.", "The conductivity is a mean over directions, for the perfect lattice as it is at 0 K, whether or not that survives to this temperature.", "The force constants were fitted to the forces in 114 randomly displaced supercells, with Born charges found by perturbation theory with r²SCAN.", "The strongest bonds set the cubic forces' share, which says little of a loosely held atom.", "The carriers' medians are weighted by the heat that each mode carries, and that of the free path needn't be the product of the other two. These medians follow whichever modes still carry the heat, so more scattering can raise them.", "Branches are counted from the lowest at each wavevector.", "The phonons' mesh has 6,174 wavevectors, and a listed mode's share of the heat is that of all its equivalent wavevectors together. The modes nearest Γ also stand for the longer waves that the mesh misses, so their shares, and those of the lowest frequencies, depend on the mesh.", "The grains' walls are taken to scatter every phonon. The values by axis within one grain have the bulk crystal's tunnelling.", "Wavevectors q are in the reciprocal axes of the conventional cell.", "The remaining notes are on the crystal's structure and ground state.", "In an intermetallic compound, boride, carbide or silicide of a transition metal, the gap in r²SCAN can be too wide as well as too narrow."], "values": {"conductivity_W_per_m_K": 36, "conductivity_by_axis_W_per_m_K": {"a": 37, "b": 37, "c": 32}, "isotopically_pure_conductivity_W_per_m_K": 36, "conductivity_in_100_nm_grains_W_per_m_K": 24, "conductivity_by_axis_within_one_100_nm_grain_W_per_m_K": {"a": 25, "b": 25, "c": 23}, "frequency_below_which_heat_is_carried_in_100_nm_grains_cm-1": {"50%": 218, "90%": 344}, "percent_of_heat_by_the_lowest_three_branches_in_100_nm_grains": 69, "lattice_thermal_diffusivity_mm2_per_s": 13, "isochoric_heat_capacity_MJ_per_m3_K": 2.85, "heat_carriers": {"median_free_path_nm": 29, "median_speed_km_per_s": 4.5, "median_lifetime_ps": 6.9, "percent_of_heat_capacity_that_carries_half_the_heat": 4.7}, "frequency_below_which_heat_is_carried_cm-1": {"50%": 190, "90%": 326}, "percent_of_heat_by_frequency_cm-1": {"0 to 50": 10, "50 to 100": 12, "100 to 150": 14, "150 to 200": 18, "200 to 250": 16, "250 to 300": 14, "300 to 350": 9, "350 to 400": 4, "over 400": 3}, "percent_of_heat_by_branch": {"1": 23, "2": 23, "3": 30, "4": 10, "5": 4, "6": 4, "7 to 9": 7}, "modes_that_carry_the_most_heat": [{"branch": 3, "at": "q = (1/21, 0, 0)", "equivalent_wavevectors": 4, "frequency_cm-1": 43, "speed_km_per_s": 8.1, "lifetime_ps": 130, "percent_of_heat": 3.1}, {"branch": 1, "at": "q = (1/21, 1/21, 0)", "equivalent_wavevectors": 4, "frequency_cm-1": 35, "speed_km_per_s": 4.7, "lifetime_ps": 210, "percent_of_heat": 1.5}, {"branch": 3, "at": "q = (1/21, 0, 1/7)", "equivalent_wavevectors": 8, "frequency_cm-1": 73, "speed_km_per_s": 8.9, "lifetime_ps": 21, "percent_of_heat": 1.2}, {"branch": 2, "at": "q = (1/21, 0, 0)", "equivalent_wavevectors": 4, "frequency_cm-1": 34, "speed_km_per_s": 6.3, "lifetime_ps": 70, "percent_of_heat": 1.1}, {"branch": 2, "at": "q = (1/21, 1/21, 1/7)", "equivalent_wavevectors": 8, "frequency_cm-1": 52, "speed_km_per_s": 5.5, "lifetime_ps": 42, "percent_of_heat": 0.8}, {"branch": 1, "at": "q = (1/21, 0, 1/7)", "equivalent_wavevectors": 8, "frequency_cm-1": 36, "speed_km_per_s": 4.5, "lifetime_ps": 55, "percent_of_heat": 0.8}, {"branch": 3, "at": "q = (1/21, 1/21, 1/7)", "equivalent_wavevectors": 8, "frequency_cm-1": 88, "speed_km_per_s": 8.9, "lifetime_ps": 15, "percent_of_heat": 0.7}, {"branch": 2, "at": "q = (1/21, 0, 1/7)", "equivalent_wavevectors": 8, "frequency_cm-1": 49, "speed_km_per_s": 6.0, "lifetime_ps": 27, "percent_of_heat": 0.7}], "heat_capacity_weighted_anharmonic_linewidth_percent_of_frequency": 0.5, "cubic_forces_at_classical_thermal_displacements_percent_of_harmonic": 11, "four_phonon_percent_of_heat_carrying_phonons_scattering": 5, "tunnelling_percent_of_conductivity": 0}, "structure": {"cell": {"a": 2.998, "c": 7.925}, "sites": [["Mn", "2a", 0, 0, 0], ["Al", "2a", 0, 0, 0.3272], ["Si", "2a", 0, 0, 0.6419]], "relaxed_in": "r²SCAN", "starting_structure": "a calculated one from the Alexandria database"}, "ground_state": {"method": "r²SCAN", "program": "dft", "energy_above_hull_meV_per_atom": 30, "magnetic_order": "none"}, "notes_on_the_results": {"notes": ["The conductivity would be 6% higher without four-phonon scattering, and 3% lower in the relaxation-time approximation.", "Our own correction for the longest sound waves, which phono3py's mesh samples poorly, gives 5% of the conductivity.", "By the fitted force constants, the lowest optical mode at Γ is 314 cm⁻¹, moving the atoms mostly perpendicular to c, with 46% of its kinetic energy on Mn and 45% on Al; and the lowest mode of the waves that double the cell, at q = (1/2, 0, 1/2), is 202 cm⁻¹, with 46% of its kinetic energy on Mn, 28% on Al and 26% on Si.", "A separate calculation of its harmonic spectrum, by frozen waves, found no imaginary mode at its own wavevectors.", "The remaining notes are on the crystal's structure and ground state.", "The crystal lies 30 meV per atom above another structure of this formula, one from our own calculations in space group P4/nmm."]}, "run_times": {"this_property": ["Drawing of randomly displaced supercells: 2 s on 4 vCPUs (Intel Xeon).", "r²SCAN single point, 118 runs: from 6 s (18 atoms, 24 k-points) to 83 s (30 atoms, 40 k-points) on 4 vCPUs, summing to 27 min.", "r²SCAN DFPT permittivity and Born charges with their ground state (3 atoms, 800 k-points, further k-points of its own for the field's response): 9 s on 4 vCPUs (AMD EPYC).", "phono3py and FourPhonon, phonon Boltzmann transport with three-phonon scattering and randomly sampled four-phonon processes, after a fit of force constants to given forces (3 atoms, 6,174 three-phonon q-points): 4.0 min on 16 vCPUs (AMD EPYC).", "Together these used 2.9 vCPU-hours."]}}